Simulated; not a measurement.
{"formula": "Rb7BiO2", "space_group": "Cmmm", "property": "relaxed structure and formation energy", "method": {"name": "r²SCAN+rVV10", "program": "dft"}, "notes": ["The hull is built from a list of measured and predicted phases of these elements, in the same method. Most of those were relaxed by a learned potential and then loosely by DFT, which in a few left the potential's cell as it was.", "Without spin–orbit coupling, which lowers free atoms of Tl, Pb, Bi and Po, the cohesive energy is too high.", "A label such as Rb1 counts that element's sites, in the structure's order.", "The formation energy is relative to bcc Rb, rhombohedral Bi and O₂ molecules.", "Our list of phases has no other structure of this formula, so none was compared."], "caution": "Some of these results are doubtful; see the notes after them.", "values": {"formation_energy_eV_per_atom": -0.812, "energy_above_hull_meV_per_atom": 54, "cohesive_energy_eV_per_atom": 2.22, "band_gap_eV": 0.0, "states_at_fermi_level_per_eV_per_atom": 0.03, "unenhanced_sommerfeld_coefficient_mJ_per_K2_per_mol_of_atoms": 0.08, "density_g_per_cm3": 3.9, "volume_Å3_per_atom": 35.69, "magnetic_order": "none", "formation_energy_with_spin_orbit_eV_per_atom": -0.813, "band_gap_with_spin_orbit_eV": 0.0, "states_at_fermi_level_with_spin_orbit_per_eV_per_atom": null, "dimensions_of_bonding": 3, "is_polar": false, "nearest_neighbours_Å": {"Rb–O": 2.78, "Rb–Bi": 3.86}, "neighbours": {"Rb1": "2 O at 2.78 Å (180° apart)", "Rb2": "2 O at 2.85 Å (173° apart), 10 Rb (4 at 3.92, 4 at 4.07 and 2 at 4.11 Å) and 1 Bi at 4.17 Å", "Rb3": "2 O at 2.84 and 2.86 Å (110° apart), 3 Rb (1 at 3.26, 1 at 3.27 and 1 at 3.43 Å) and 2 Bi at 3.86 Å", "Bi": "10 Rb (8 at 3.86 and 2 at 4.17 Å)", "O": "7 Rb at 2.78 to 2.86 Å [ORb₇ pentagonal bipyramid]"}, "lowest_mixture_of_other_formulas": [{"formula": "Rb2O", "space_group": "Fm-3m", "share_of_atoms": 0.6, "formation_energy_eV_per_atom": -1.123, "structure_is_from": "the Materials Project"}, {"formula": "Rb3Bi", "space_group": "Fm-3m", "share_of_atoms": 0.4, "formation_energy_eV_per_atom": -0.48, "structure_is_from": "the Materials Project"}], "energy_above_that_mixture_meV_per_atom": 54}, "structure": {"cell": {"a": 8.793, "b": 14.269, "c": 5.689}, "sites": [["Rb", "2a", 0, 0, 0], ["Rb", "4j", 0, 0.2076, 0.5], ["Rb", "8p", 0.1856, 0.3577, 0], ["Bi", "2c", 0.5, 0, 0.5], ["O", "4i", 0, 0.1948, 0]], "relaxed_in": "r²SCAN+rVV10", "before_relaxation": {"source": "a calculated one from the Alexandria database", "space_group": "Cmmm", "cell": {"a": 9.169, "b": 14.594, "c": 5.769}, "sites": [["Rb", "2a", 0, 0, 0], ["Rb", "4j", 0, 0.2082, 0.5], ["Rb", "8p", 0.1843, 0.3577, 0], ["Bi", "2c", 0.5, 0, 0.5], ["O", "4i", 0, 0.1945, 0]]}}, "notes_on_the_results": {"notes": ["DFT reaches this structure both by itself and after a learned potential has taken the relaxation's first steps. No distortion of lower symmetry was looked for, except any that an order of spins or orbitals brings, so the crystal may be unstable against one.", "The values with spin–orbit coupling rest on a further run, with no atom moved. All the others leave it out. The states vary steeply with energy near the Fermi level, so their average can be far from the density at that level itself.", "The states at the Fermi level are averaged over about 0.1 eV. Its bands overlap so little that this average may be what gives it most of them, so they and the Sommerfeld coefficient are only rough.", "No moments survive from a start with parallel spins. The first, coarse run had moments, which died in the relaxation.", "Any gap is under 0.05 eV, as the valence and conduction bands touch or nearly do.", "With spin–orbit coupling any gap is at most 0.04 eV.", "Its bands, in r²SCAN+rVV10, touch or overlap only slightly, and that functional can close a real gap."], "on_the_method": {"known_error": "On compounds with a large volume per atom in our tests, it missed measured formation enthalpies by 0.06 eV per atom and volumes by 1.7% on average. Its competing phases and elements may have used any of our builds. Put on one zero, their energies agreed within 0.13 meV per atom in nine of ten, but about one magnetic run in fifty ended in another state."}}, "run_times": {"relaxation_and_ground_state": ["The learned potential PET-MAD, first guess at the structure, which DFT may not use (10 atoms): 17 s on 4 vCPUs (AMD EPYC).", "r²SCAN+rVV10 single point, 3 runs (10 atoms): from 16 s to 17 s (both of those: 24 k-points, spin-polarised) on 4 vCPUs (Intel Xeon), summing to 49 s.", "r²SCAN+rVV10 single point (10 atoms, 90 k-points, spin-polarised, light settings): 14 s on 16 vCPUs (Intel Xeon).", "r²SCAN+rVV10 relaxation, 5 runs (10 atoms): from 6 s (54 k-points, spin-polarised, 5 steps) to 38 s (120 k-points, spin-polarised, 7 steps) on 16 vCPUs, summing to 83 s.", "r²SCAN+rVV10 single point with band energies, 3 runs (10 atoms, 120 k-points): from 8 s (bands at 20 k-points) to 14 s (bands at 124 k-points) on 16 vCPUs, summing to 31 s.", "r²SCAN+rVV10 single point with density of states (10 atoms, 60 k-points, 480-point k-mesh for the density of states): 12 s on 16 vCPUs (Intel Xeon).", "r²SCAN+rVV10+SOC single point with density of states (10 atoms, 60 k-points, 480-point k-mesh for the density of states): 1.9 min on 16 vCPUs (Intel Xeon).", "r²SCAN+rVV10+SOC single point with band energies (10 atoms, 60 k-points, bands at 11 k-points): 14 s on 16 vCPUs (Intel Xeon).", "Together these used 76 vCPU-minutes."]}}